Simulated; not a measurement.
{"formula": "Sc3NiRu2Ga3", "space_group": "P-62m", "property": "Bader charges", "method": {"name": "r²SCAN, with Bader's analysis of the density", "program": "our DFT code", "known_error": "In our tests on over 100 crystals, our DFT code's and VASP's mean charges of an element differed by 0.01 e in the median, and by about 0.3 e at most, in perchlorates, where our DFT code's match a calculation with all the electrons."}, "notes": ["A Bader charge is not an oxidation state: in a salt it's usually smaller, and in an alloy it also counts how the atoms share the space.", "Our own script averages the atoms' charges, and gives any maximum of the density on a bond between two like atoms of a non-metal or metalloid to those atoms.", "Electrons between the atoms, as in an electride, count as an atom's unless the density has a maximum there."], "structure": {"cell": {"a": 7.034, "c": 3.383}, "sites": [["Sc", "3f", 0.3965, 0, 0], ["Ni", "1a", 0, 0, 0], ["Ru", "2d", "1/3", "2/3", 0.5], ["Ga", "3g", 0.7411, 0, 0.5]], "relaxed_in": "r²SCAN", "starting_structure": "a calculated one from the Open Quantum Materials Database"}, "values": {"mean_charges_e": {"Sc": 1.53, "Ni": -0.92, "Ru": -1.56, "Ga": -0.18}, "mean_basin_volumes_Å3": {"Sc": 10.6, "Ni": 16.0, "Ru": 23.4, "Ga": 16.8}}, "ground_state": {"method": "r²SCAN", "program": "our DFT code", "energy_above_hull_meV_per_atom": 55, "magnetic_order": "none"}, "run_times": {"this_property": ["Our DFT code, r²SCAN single point with Bader charges (9 atoms, 735 k-points): 41 s on 4 vCPUs (AMD EPYC)."]}}